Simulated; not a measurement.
{"formula": "BeSe", "space_group": "F-43m", "property": "the gap and the moments in a hybrid functional", "method": {"name": "a hybrid functional, starting from the crystal as relaxed in r²SCAN", "program": "dft", "settings": {"hybrid": "r2SCANh"}, "run_in": "r²SCANh", "as_run": ["The DFT code calculated the crystal as relaxed in r²SCAN, with no atom moved, in r²SCANh, which has 10% exact exchange at every range, with the rest of exchange and correlation from r²SCAN."], "in_general": "Bands and any moments are made self-consistent in the hybrid from the ground state's magnetic order, with atoms held and without spin–orbit coupling. The less a crystal screens, the more exact exchange it needs. In our tests against 125 nonmagnetic solids' measured gaps, HSE06 was mostly nearer where PBE0 gave under 5 eV, which averaged 0.5 too wide. PBE0 was nearer above. Beyond 6.5 eV both fell short. The DFT code gives the levels and the moments, and our own scripts find the band edges among them."}, "notes": ["The DFT code calculated the crystal as relaxed in r²SCAN, with no atom moved, in r²SCANh, which has 10% exact exchange at every range, with the rest of exchange and correlation from r²SCAN."], "structure": {"cell": {"a": 5.163}, "sites": [["Be", "4a", 0, 0, 0], ["Se", "4c", 0.25, 0.25, 0.25]], "relaxed_in": "r²SCAN", "starting_structure": "a calculated one from the Materials Project"}, "values": {"band_gap_by_r²SCANh_in_eV": 3.65}, "notes_on_the_results": {"notes": ["Band gap (r²SCANh): 3.65 eV, indirect, from Γ to X. The least direct gap is 5.61 eV, at Γ. r²SCAN's own gap is 3.13 eV, and its least direct gap is 5.03 eV."]}, "run_times": {"this_calculation": ["r²SCANh single point with band energies (2 atoms, 5×5×5 k-mesh, bands at 2 k-points): 10 s on 16 vCPUs (Intel Xeon)."]}}